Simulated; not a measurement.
{"formula": "Ca2TeF2", "space_group": "I4/mmm", "property": "dielectric response", "method": {"name": "r²SCAN perturbation theory, at 0 K", "program": "dft", "known_error": "In our tests against measurements, in r²SCAN, electronic permittivities of main-group and closed-shell compounds were typically 4% too high (65 crystals), and static ones under 20 were 4% off (85, mostly measured at room temperature)."}, "notes": ["The indices and the reflectance, at normal incidence, hold well below the gap and above the vibrations, and the polarisability is by Clausius and Mossotti's relation. A single permittivity is a mean over directions, and the single index and the reflectance follow from the mean electronic permittivity. The principal indices are listed lowest first, and the birefringence is their spread.", "Tensors have x along a and y in the plane of a and b, and a Born tensor is that of the atom at its site's listed position, with a row for each direction of the field.", "The listed frequencies are harmonic, at Γ and transverse, with each degenerate set given once. Stability away from Γ wasn't calculated.", "The values leave out spin–orbit coupling.", "The remaining notes are on the crystal's structure and ground state.", "The gap in r²SCAN is typically 20 to 30% too narrow, by our tests."], "structure": {"cell": {"a": 3.957, "c": 12.455}, "sites": [["Ca", "4e", 0, 0, 0.351], ["Te", "2a", 0, 0, 0], ["F", "4d", 0, 0.5, 0.25]], "relaxed_in": "r²SCAN", "starting_structure": "a calculated one from the Alexandria database"}, "values": {"static_permittivity": 14.0, "electronic_permittivity": 4.57, "ionic_permittivity": 9.41, "refractive_index": 2.14, "principal_refractive_indices": [1.909, 2.242, 2.242], "birefringence": 0.333, "reflectance_below_the_gap": 0.131, "electronic_polarisability_Å3_per_formula_unit": 12.6, "static_permittivity_tensor": [[14.7, 0, 0], [0, 14.7, 0], [0, 0, 12.5]], "electronic_permittivity_tensor": [[5.03, 0, 0], [0, 5.03, 0], [0, 0, 3.65]], "born_charges_e": [{"site": "Ca", "mean": 2.6, "tensor": [[2.58, 0, 0], [0, 2.58, 0], [0, 0, 2.62]]}, {"site": "Te", "mean": -2.15, "tensor": [[-2.51, 0, 0], [0, -2.51, 0], [0, 0, -1.41]]}, {"site": "F", "mean": -1.52, "tensor": [[-1.33, 0, 0], [0, -1.33, 0], [0, 0, -1.91]]}], "infrared_active_frequencies_cm-1": [93, 123, 254, 285], "permittivity_that_each_adds": [4.05, 1.73, 2.42, 1.22], "other_optical_frequencies_cm-1": [162, 237, 273, 322], "highest_polar_longitudinal_frequency_cm-1": 419}, "ground_state": {"method": "r²SCAN", "program": "dft", "energy_above_hull_meV_per_atom": 42, "magnetic_order": "none"}, "notes_on_the_results": {"notes": ["Of the 9.41 that the ions add to the mean permittivity, 4.05 comes from the vibration at 93 cm⁻¹ (kinetic energy 48% Te, 35% Ca and 17% F), 2.42 from that at 254 cm⁻¹ (68% F and 32% Ca) and 1.73 from that at 123 cm⁻¹ (52% Ca and 45% Te). The polar vibrations' mean frequency, weighted by what each adds and taken over inverse squares, is 121 cm⁻¹.", "The lowest optical vibration's kinetic energy is 48% Te, 35% Ca and 17% F, and the highest one's 96% F.", "The structure's symmetry forbids piezoelectricity."]}, "run_times": {"this_property": ["r²SCAN DFPT Γ-point phonons, permittivity and Born charges with their ground state (5 atoms, 147 k-points, further k-points of its own for the field's response): 65 s on 4 vCPUs (Intel Xeon)."]}}